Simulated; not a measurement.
{"formula": "K4Bi2O5", "space_group": "P-1", "property": "elastic stiffness", "method": {"name": "r²SCAN, from the stresses under strains of about 1% with the atoms relaxed, at 0 K", "program": "dft", "known_error": "In our tests of r²SCAN on semiconductors and insulators without moments, the bulk modulus was typically 6% from the measured one (167 crystals), and the shear modulus 4%, mostly too high (57)."}, "notes": ["The constants are the independent ones, in Voigt's notation, with x along a and y in the plane of a and b.", "The first three moduli are a polycrystal's, as Hill's means of Reuss's and Voigt's bounds, and they give the sound speeds and the Debye temperature. The hydrostatic bulk modulus is a single crystal's, in the limit of zero pressure. The minimum conductivity is Cahill's estimate of what vibrations alone would carry in the same solid fully disordered, at high temperature, and isn't the crystal's.", "An elastically stable crystal can still have unstable vibrations.", "The values leave out spin–orbit coupling."], "values": {"bulk_modulus_GPa": 31.3, "shear_modulus_GPa": 16.8, "young_modulus_GPa": 42.7, "poisson_ratio": 0.27, "elastically_stable": true, "elastic_constants_GPa": {"C11": 40.7, "C12": 18.8, "C13": 20.1, "C22": 66.1, "C23": 23.3, "C33": 61.1, "C44": 18.8, "C55": 17.8, "C66": 14.6, "C14": -0.2, "C15": 1.0, "C16": 0.7, "C24": 6.9, "C25": 2.6, "C26": 0.7, "C34": 5.4, "C35": 3.3, "C36": -0.3, "C45": -1.2, "C46": 0.0, "C56": -0.2}, "density_g_per_cm3": 4.79, "hydrostatic_bulk_modulus_GPa": 30.0, "bulk_modulus_bounds_GPa": [30.0, 32.5], "shear_modulus_bounds_GPa": [16.3, 17.3], "universal_anisotropy_index": 0.39, "bulk_over_shear_modulus": 1.86, "young_moduli_along_x_y_z_GPa": [31.4, 51.7, 46.5], "linear_compressibilities_along_x_y_z_per_TPa": [16.7, 8.13, 8.46], "longitudinal_sound_speed_km_per_s": 3.35, "transverse_sound_speed_km_per_s": 1.87, "mean_sound_speed_km_per_s": 2.08, "debye_temperature_K": 226, "minimum_lattice_thermal_conductivity_W_per_m_K": 0.52}, "structure": {"cell": {"a": 5.702, "b": 9.52, "c": 9.787, "alpha": 106.47, "beta": 105.15, "gamma": 106.38}, "sites": [["K", "2i", 0.1008, 0.0079, 0.1847], ["K", "2i", 0.1077, 0.7009, 0.543], ["K", "2i", 0.1298, 0.3784, 0.8665], ["K", "2i", 0.3764, 0.7862, 0.9511], ["Bi", "2i", 0.3579, 0.4569, 0.2703], ["Bi", "2i", 0.3966, 0.1175, 0.6246], ["O", "2i", 0.1507, 0.2491, 0.0796], ["O", "2i", 0.2472, 0.8832, 0.3918], ["O", "2i", 0.2743, 0.5413, 0.6995], ["O", "2i", 0.3711, 0.9945, 0.7637], ["O", "2i", 0.3803, 0.6273, 0.1679]], "relaxed_in": "r²SCAN", "starting_structure": "a calculated one from the Materials Project"}, "ground_state": {"method": "r²SCAN", "program": "dft", "energy_above_hull_meV_per_atom": 3, "magnetic_order": "none"}, "notes_on_the_results": {"notes": ["The remaining notes are on the crystal's structure and ground state.", "Without spin–orbit coupling, a wide gap in r²SCAN of an oxide of Bi is typically within about 10% of the measured edge of absorption."]}, "run_times": {"this_property": ["r²SCAN relaxation in a fixed cell for the elastic constants, 3 runs (22 atoms, 45 k-points): from 24 s (5 steps) to 33 s (6 steps) on 16 vCPUs (AMD EPYC), summing to 82 s.", "r²SCAN relaxation in a fixed cell for the elastic constants, 10 runs (22 atoms, 45 k-points): from 37 s (3 steps) to 1.8 min (5 steps) on 4 vCPUs, summing to 10 min.", "Together these used 64 vCPU-minutes."]}}